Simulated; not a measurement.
{"formula": "BaMnO3", "space_group": "P6_3cm", "property": "relaxed structure and formation energy", "method": {"name": "r²SCAN+U (U = 1.7 eV on Mn)", "program": "dft", "known_error": "On oxides and halides with a U in our tests, it missed measured formation enthalpies by 0.03 eV per atom and volumes by 1% on average. Its competing phases and elements may have used any of our builds. Put on one zero, their energies agreed within 0.13 meV per atom in nine of ten, but about one magnetic run in fifty ended in another state."}, "notes": ["The hull is built from a list of measured and predicted phases of these elements, in the same method. Most of those were relaxed by a learned potential and then loosely by DFT, which in a few left the potential's cell as it was.", "The energies of the metals with a U, and of O₂, F₂ and Cl₂, each have a shift that is fitted to measured formation enthalpies.", "A label such as Mn1 counts that element's sites, in the structure's order.", "The formation energy is relative to bcc Ba, Mn's fitted energy and O₂'s fitted energy.", "In our tests on oxides, the gap in r²SCAN with a U missed measured ones by 0.5 eV on average, and was about as often too wide as too narrow.", "r²SCAN+U can choose the wrong magnetic order, or give one to a crystal that really has none."], "values": {"formation_energy_eV_per_atom": -2.54, "energy_above_hull_meV_per_atom": 0, "band_gap_eV": 2.87, "gap_is_direct": true, "least_direct_gap_eV": 2.87, "density_g_per_cm3": 5.79, "volume_Å3_per_atom": 13.79, "magnetic_order": "antiferromagnetic", "kind_of_order_is_decided_in_this_method": true, "net_moment_μB_per_formula_unit": 0.0, "dimensions_of_bonding": 3, "is_polar": true, "nearest_neighbours_Å": {"Mn–O": 1.9, "Ba–O": 2.82}, "neighbours": {"Ba": "12 O at 2.82 to 3.30 Å [BaO₁₂ anticuboctahedron]", "Mn1": "6 O (3 at 1.90 and 3 at 1.91 Å) [MnO₆ octahedron, angles 83 to 96°]", "Mn2": "6 O (3 at 1.90 and 3 at 1.91 Å) [MnO₆ octahedron, angles 83 to 97°]", "O1": "2 Mn at 1.90 and 1.91 Å (79° apart) and 4 Ba (1 at 2.82, 2 at 2.89 and 1 at 3.30 Å)", "O2": "2 Mn at 1.90 and 1.91 Å (79° apart) and 4 Ba (2 at 2.87, 1 at 2.88 and 1 at 3.23 Å)"}, "shortest_distances_of_other_pairs_Å": {"Mn–Mn": 2.43, "Ba–Mn": 3.43}, "lowest_mixture_of_other_formulas": [{"formula": "Ba6Mn5O16", "space_group": "Cmce", "share_of_atoms": 0.879, "formation_energy_eV_per_atom": -2.586, "structure_is_from": "the Materials Project"}, {"formula": "BaMn8O16", "space_group": "P-1", "share_of_atoms": 0.116, "formation_energy_eV_per_atom": -2.064, "structure_is_by_analogy": true}, {"formula": "O2", "share_of_atoms": 0.005}], "energy_above_that_mixture_meV_per_atom": -27}, "measured": ["Measured at an unlisted temperature: a = 9.847 Å and c = 4.808 Å (Cussen and Battle, Chemistry of Materials 12, 831, 2000; COD 4002229). The relaxed volume is 2.5% larger. In the measured cell, the relaxed fractional coordinates put every atom within 0.23 Å of its measured place.", "The measured magnetic order is antiferromagnetic, antiparallel along each chain and turned by 120° between chains, at 1.7 K, by neutron diffraction, on a powder (Cussen and Battle, Chemistry of Materials, 2000).", "The measured ordered moment of its Mn atoms is 1.31 μB, at 1.7 K, by neutron diffraction, on a powder (Cussen and Battle, Chemistry of Materials, 2000).", "The measured Néel temperature is 59 K (Cussen and Battle, Chemistry of Materials, 2000).", "The measured direction of the moments is in the basal plane, at 1.7 K, by neutron diffraction, on a powder (Cussen and Battle, Chemistry of Materials, 2000).", "The measured highest Raman-active phonon that isn't an LO mode is 661 cm⁻¹, at 10 K, by Raman scattering, on a polycrystal (Kamba et al., arXiv:1705.02143, 2017).", "A real order can be non-collinear, or repeat over a longer distance than any of the few arrangements that are calculated.", "An ordered moment that is measured by neutrons includes the orbital part, and in an antiferromagnet is lowered by zero-point fluctuations of the spins, while a calculated one is the spin within a sphere.", "Measured on BaMnO3 (β, hexagonal, P63/mmc): density 6.07 g/cm³ (pycnometry).", "Measured on BaMnO3 (β, hexagonal, P63/mmc): density 6.11 g/cm³ (X-ray density).", "Measured: volume 13.46 Å³/atom (diffraction)."], "structure": {"cell": {"a": 9.906, "c": 4.868}, "sites": [["Ba", "6c", 0.3338, 0, 0], ["Mn", "2a", 0, 0, 0.1895], ["Mn", "4b", "1/3", "2/3", 0.2933], ["O", "6c", 0.1477, 0, 0.4375], ["O", "12d", 0.1856, 0.5188, 0.5448]], "relaxed_in": "r²SCAN+U (U = 1.7 eV on Mn)", "before_relaxation": {"source": "a measured one from the Crystallography Open Database", "space_group": "P6_3cm", "cell": {"a": 9.847, "c": 4.808}, "sites": [["Ba", "6c", 0.332, 0, 0], ["Mn", "2a", 0, 0, 0.238], ["Mn", "4b", "1/3", "2/3", 0.275], ["O", "6c", 0.15, 0, 0.488], ["O", "12d", 0.183, 0.516, 0.526]]}}, "notes_on_the_results": {"notes": ["DFT reaches this structure both by itself and after a learned potential has taken the relaxation's first steps. No distortion of lower symmetry was looked for, except any that an order of spins or orbitals brings, so the crystal may be unstable against one.", "Through its 12 O, Ba shares faces with 8 Ba and 6 Mn, and corners with 6 Ba and 6 Mn. Through its 6 O, each Mn shares faces with 6 Ba and 2 Mn, and corners with 6 Ba.", "Another structure of this formula, a measured one (COD 4002228) in space group P6_3/mmc, lies 1 meV per atom above the crystal, which counts as a tie, and has nearly the same volume.", "The relaxed crystal is itself among the listed phases, one from the Materials Project, and the Materials Project or the COD lists a sample in its space group.", "Occupations of the d shells' natural orbitals, out of 1 for each spin, with U = 1.7 eV on Mn: Mn1, majority 0.99 × 2, 0.98, 0.49 × 2 and minority 0.34 × 2, 0.16, 0.14 × 2; Mn2, majority 0.99 × 2, 0.98, 0.49 × 2 and minority 0.34 × 2, 0.16, 0.14 × 2.", "The band gap is direct, at Γ."]}, "run_times": {"relaxation_and_ground_state": ["The learned potential PET-OMat, first guess at the structure, which DFT may not use (30 atoms): 8 s on 4 vCPUs (Intel Xeon).", "r²SCAN+U single point, 6 runs (30 atoms): from 28 s (45 k-points, light settings) to 67 s (54 k-points, spin-polarised, light settings) on 4 vCPUs (AMD EPYC), summing to 5.4 min.", "r²SCAN+U single point, 21 runs (spin-polarised): from 14 s (30 atoms, 45 k-points, light settings) to 1.7 min (60 atoms, 64 k-points) on 16 vCPUs (AMD EPYC), summing to 11 min.", "r²SCAN+U relaxation, 5 runs (spin-polarised): from 28 s (30 atoms, 16 k-points, 6 steps) to 68 s (60 atoms, 3×3×3 k-mesh, 6 steps) on 16 vCPUs (AMD EPYC), summing to 4.1 min.", "r²SCAN+U single point with band energies, 2 runs (30 atoms, 128 k-points, spin-polarised): 48 s (bands at 4 k-points) and 1.7 min (bands at 68 k-points) on 16 vCPUs (AMD EPYC).", "Together these used 5.1 vCPU-hours."]}}